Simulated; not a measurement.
{"formula": "HfSe2", "space_group": "P-3m1", "property": "point defect", "of": {"defect": "As on Se's site"}, "method": {"name": "DD-RSH-CAM supercell at one k-point, with the atoms relaxed from where r²SCAN+rVV10 left them after a search in PBEsol, and corrected for its size, with r²SCAN+rVV10's changes of energy in a larger supercell of 108 atoms", "program": "VASP 6.6.1, with our DFT code for the band gap and the permittivities, and pydefect 0.10.1 for the correction", "known_error": "Four deep acceptors' levels were 0.4 to 1.2 eV deeper than measured; those tests had no larger supercell and no relaxation in the hybrid."}, "notes": ["Charges from +1 to −1 were calculated, in a supercell of 54 atoms whose images lie 11.3 Å apart. There, at one mean-value k-point, away from Γ, VASP relaxed eleven defect structures with PBEsol, and then, with r²SCAN+rVV10, the best at each charge that the defect held. A relaxation stops, often at its first step in the second functional, once it is predicted to gain under 4 meV more in the first or 8 meV in the second, and that gain is counted. One that runs out of steps may have up to 50 meV left. The size correction (after Kumagai and Oba) uses a static permittivity of 6 to 44 by axis.", "Only the nearest neighbours are listed, so longer bonds may be left out.", "The remaining notes are on the crystal's structure and ground state.", "With spin–orbit coupling a gap in r²SCAN+rVV10 is usually too narrow, so it needn't be nearer the real one than the gap without."], "caution": "Some of these results are doubtful; see the notes after them.", "structure": {"cell": {"a": 3.752, "c": 6.207}, "sites": [["Hf", "1a", 0, 0, 0], ["Se", "2d", "1/3", "2/3", 0.2511]], "relaxed_in": "r²SCAN+rVV10", "starting_structure": "a calculated one from the Materials Project"}, "values": {"host_band_gap_eV": 1.25}, "ground_state": {"method": "r²SCAN+rVV10", "program": "our DFT code", "energy_above_hull_meV_per_atom": 0, "magnetic_order": "none"}, "notes_on_the_results": {"notes": ["VASP then relaxed the perfect cell and four of the defect's structures in DD-RSH-CAM, on the same lattice but without dispersion forces. The perfect cell's atoms moved by up to 0.02 Å, which gained 0.07 eV, and the defect's structures were given the same moves beforehand. The valence-band top is the perfect cell's highest level, moved by r²SCAN's step from its k-point to the true top. The gap of 1.25 eV is DD-RSH-CAM's by our DFT code on r²SCAN's structure, plus the 0.02 eV by which relaxing widened it at the cell's k-point. These values leave out spin–orbit coupling, which narrows the ground state's gap by 0.18 eV. DD-RSH-CAM's share of exact exchange falls from 100% at short range to 10% at long range, which is the inverse of the crystal's electronic permittivity, and is half way between at 0.4 Å. Where a band edge is made of d levels whose shell isn't full, DD-RSH-CAM's gap can be far too wide: by 1 to 3 eV in the monoxides from MnO to NiO (Liu et al., 2020, J. Phys.: Condens. Matter 32, 015502). In our tests it is 0.7 eV too wide in TiO₂, whose shell is empty, and in LiCoO₂, whose cobalt has no moment, it is 6.5 eV where HSE06 gives 4.2.", "A carrier that is widely spread in r²SCAN isn't shown to be localised in the hybrid. In so small a cell its exchange with itself and the size correction then make its level too deep, so that isn't settled. In our tests such acceptors came out 0.15 to 0.35 eV deeper than measured.", "With r²SCAN+rVV10, VASP also relaxed the states that are stable or nearly so in a larger supercell, of 108 atoms whose images lie 14.4 Å apart, and corrected them likewise. That changed their energies by −0.20 eV at +1, −0.08 eV at 0 and −0.07 eV at −1. DD-RSH-CAM wasn't run in that cell, and its energies at those charges are given the same changes.", "As the Fermi level rises through the gap, the defect's charge goes from +1 to 0, then −1. (+1/0) isn't settled, and came out 0.18 eV above the valence-band top and 1.07 eV below the conduction-band bottom. (0/−1) isn't settled, and came out 0.32 eV above the valence-band top and 0.93 eV below the conduction-band bottom.", "Counting from the valence-band top, the study from r²SCAN+rVV10's energies, in HSE06's gap of 1.2 eV, has (0/−1) not settled.", "At a charge of −1, it has 3 Hf at 2.60 Å, where Se had 3 Hf at 2.66 Å. At a charge of 0, with one unpaired electron and 40% of the atoms' spin on one As, it has 3 Hf at 2.64 to 2.67 Å, where Se had 3 Hf at 2.66 Å. At a charge of +1, it has 3 Hf at 2.60 to 2.83 Å and 1 Se at 2.66 Å, where Se had 3 Hf at 2.66 Å, and lies 0.5 Å off the site.", "The defect's own relaxation in DD-RSH-CAM gained 0.02 eV at +1, 0.01 eV at 0 and 0.00 eV at −1. At a charge of 0 the hybrid started from a structure that may spread the hole too far in so polar a crystal, so its level may be deeper.", "The following capture's numbers are only for information, and aren't settled, since its level isn't. At a charge of 0 the defect can capture an electron from the conduction-band bottom, which frees 0.93 eV. The atoms then move, by 2.8 amu^½ Å in mass-weighted distance, and give 0.38 eV to phonons, so the emission peaks at 0.55 eV. Of that relaxation, 0.15 eV is the correction for the cell's size, mostly for the ions' polarisation beyond it. The motion and its forces are only those within the cell. By the forces that set off that motion, the phonons' mean energy is 20 meV, and so the Huang–Rhys factor is 19. That makes the band 0.20 eV wide at half its height in the cold, and 0.34 eV at 300 K. The two states' parabolas cross 0.20 eV up, which is the classical barrier to capture without light. Any error in DD-RSH-CAM's gap passes into these energies.", "The remaining notes are on the crystal's structure and ground state.", "At its size, the gap in r²SCAN+rVV10 is typically 20 to 40% too narrow, by our tests, and can be under half the real one."]}, "run_times": {"this_property": ["Our DFT code, r²SCAN DFPT permittivity and Born charges with their ground state (3 atoms, 243 k-points, 1,125-point k-mesh for the density and further k-points of its own for the field's response): 68 s on 4 vCPUs (Intel Xeon 6975P-C).", "Our DFT code, RPA@r²SCAN dielectric matrix at one q-point with its ground state (3 atoms, 9 k-points, 679 empty bands, 150 eV screening cutoff): 8 s on 4 vCPUs (AMD EPYC).", "Our DFT code, DD-RSH-CAM single point (3 atoms, 243 k-points): 19 s on 16 vCPUs (AMD EPYC).", "Our DFT code, DD-RSH-CAM's screened stand-in single point with band energies (3 atoms, 243 k-points, bands at 4 k-points): 39 s on 16 vCPUs (AMD EPYC).", "Our DFT code, r²SCAN single point, 2 runs (3 atoms): 5 s (144 k-points) and 8 s (600 k-points) on 4 vCPUs (AMD EPYC).", "Our DFT code, r²SCAN single point with band energies, 4 runs (3 atoms): from 5 s (320 k-points, bands at 15 k-points) to 7 s (320 k-points, bands at 207 k-points) on 4 vCPUs (AMD EPYC), summing to 23 s.", "Our DFT code, HSE06 single point with band energies (3 atoms, 243 k-points, bands at 4 k-points): 40 s on 16 vCPUs (AMD EPYC).", "Our DFT code, r²SCAN DFPT Γ-point phonons, permittivity and Born charges with their ground state (3 atoms, 243 k-points, 1,125-point k-mesh for the density and further k-points of its own for the field's response): 58 s on 4 vCPUs (AMD EPYC).", "pydefect, finite-size charge corrections, 23 runs: 2 to 4 s each on 4 vCPUs, summing to 55 s.", "Its runs, timed or not, include those on the perfect crystal, and the semilocal search for the defect's structures."]}}